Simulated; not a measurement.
{"material": "monolayer TiS₃ on VS₂", "family": "contacts to monolayer semiconductors", "design": {"channel": "TiS3", "contact": "VS2", "face": null}, "system": "monolayer TiS₃ on VS₂", "channel": "TiS₃", "contact": "VS₂", "contact_structure": "1T", "contact_face": "(0001)", "method": "One unstrained sheet on a slab of the contact, relaxed in r²SCAN+rVV10 by our DFT code, with 0.1 eV of Gaussian smearing, from a structure that the learned potential PET-MAD had chosen and relaxed. The free sheet's HSE06 band edges, with spin–orbit shifts from r²SCAN in VASP, are placed by the electrostatic potential at the sheet's innermost atoms. The values are the cells' weighted mean.", "check_against_measurements": {"summary": "Against published spectra of 18 monolayers on clean conductors (such as those of Bruix et al.), hole barriers were 0.20 eV off (root mean square, and 0.64 at worst), and the change from one channel to another 0.13 eV off, while three monolayer transistors' electron barriers (Xing et al. and Liu et al.) were 0.16 to 0.63 eV under the calculated ones. The change from one contact to another is much less sure: in those spectra it was 0.23 eV off, no better than predicting no change (0.20), and in devices, mostly of thicker flakes that were calculated as one sheet, it was 0.34 eV off against 0.42, a gain that rests on one laboratory's series, with only 5 of 14 large calculated changes measured at half their size or more. One more measured contact gave no result, as its relaxation didn't settle. A later comparison, with one spectrum each of MoSSe, WSSe, PtTe₂, phosphorene, arsenene and PbI₂ (such as that of Sakano et al.), was worse: their hole barriers were 0.38 eV off (0.73 for phosphorene), and a change of channel 0.41 eV, against 0.73 for predicting none. Beyond those, only the dichalcogenides of Mo and W, PtSe₂, InSe and GaSe were compared. The other properties, the metallic compounds and most of the other contacts weren't.", "properties": {"electron barrier": {"bar": "missed, with an error of 0.23 eV in a change of contact in spectra, against 0.20 for predicting no change, though it met the bar in devices and, over all the spectra, for a change of channel", "least_change_taken_as_resolved": "0.45 eV"}, "hole barrier": {"bar": "missed, with an error of 0.23 eV in a change of contact in spectra, against 0.20 for predicting no change, though it met the bar in devices and, over all the spectra, for a change of channel", "least_change_taken_as_resolved": "0.45 eV"}}, "failed": {"a barrier's change between two contacts, against spectra": "an error in a change of 0.23 eV, against a bar of 0.40 and 0.20 for predicting no change, though it beat that against devices"}}, "limits": "This is an ideal, clean and static contact to an undoped sheet, unlike a metal that is evaporated straight onto one. The free sheet's edges are moved rigidly, which leaves out the contact's screening of the gap and the mixing of their states. Barriers read from transistors can be far lower. Only pure Fe, Co and Ni have spin, and no charge density wave is looked for, though a contact's free top layer can relax into one. The sheet can shift one thin slab's work function by up to about 0.3 eV.", "definitions": "The electron barrier is the sheet's conduction edge less the Fermi level, and the hole barrier the Fermi level less its valence edge. The spacing is between the two facing planes of atoms. The work of separation parts the two without letting either relax.", "free_sheet": {"structure": "ZrSe₃ type", "lattice_A": [3.401, 5.006], "ionisation_energy_eV": 5.817, "electron_affinity_eV": 4.702}, "values": {"electron_barrier_eV": 0.83, "hole_barrier_eV": 0.285, "work_function_of_slab_underside_eV": 5.667, "vacuum_level_change_on_adding_sheet_eV": -0.139, "rigid_work_of_separation_J_per_m2": 0.309, "spacing_between_outer_planes_A": 3.291}, "cells": [{"contact_thickness": "2 layers", "contact_strains": [0.0122, -0.0418], "area_A2": 85.13, "weight": 0.539, "values": {"electron_barrier_eV": 0.815, "hole_barrier_eV": 0.3, "work_function_of_slab_underside_eV": 5.616, "vacuum_level_change_on_adding_sheet_eV": -0.104, "rigid_work_of_separation_J_per_m2": 0.311, "spacing_between_outer_planes_A": 3.305}, "largest_force_eV_per_A": 0.018, "structure_from_learned_potential": {"cell_A": [[-6.802, 5.006, 0.0], [-3.401, -10.012, 0.0], [0.0, 0.0, 32.133]], "symbols": ["Ti", "Ti", "S", "S", "S", "S", "S", "S", "Ti", "Ti", "S", "S", "S", "S", "S", "S", "Ti", "Ti", "S", "S", "S", "S", "S", "S", "Ti", "Ti", "S", "S", "S", "S", "S", "S", "Ti", "Ti", "S", "S", "S", "S", "S", "S", "S", "S", "S", "S", "S", "S", "S", "S", "S", "S", "V", "V", "V", "V", "V", "V", "V", "V", "V", "V", "S", "S", "S", "S", "S", "S", "S", "S", "S", "S", "S", "S", "S", "S", "S", "S", "S", "S", "S", "S", "V", "V", "V", "V", "V", "V", "V", "V", "V", "V", "S", "S", "S", "S", "S", "S", "S", "S", "S", "S"], "positions_A": [[-13.697, -8.116, 23.629], [-12.003, -5.613, 20.957], [-13.703, -6.634, 19.458], [-12.0, -7.103, 25.132], [-13.716, -4.6, 19.458], [-11.996, -4.129, 25.129], [-13.698, -5.612, 22.722], [-11.996, -8.113, 21.861], [-13.698, -3.109, 23.63], [-11.995, -0.599, 20.956], [-13.681, -1.626, 19.463], [-12.0, -2.097, 25.132], [-13.709, 0.409, 19.448], [-11.995, 0.876, 25.129], [-13.696, -0.606, 22.72], [-11.997, -3.107, 21.862], [-10.296, -8.115, 23.63], [-8.597, -5.609, 20.955], [-10.292, -6.615, 19.438], [-8.599, -7.102, 25.132], [-10.315, -4.582, 19.48], [-8.595, -4.13, 25.129], [-10.296, -5.613, 22.72], [-8.595, -8.112, 21.86], [-10.295, -3.11, 23.629], [-8.594, -0.599, 20.958], [-10.279, -1.624, 19.469], [-8.599, -2.099, 25.133], [-10.299, 0.41, 19.447], [-8.595, 0.878, 25.129], [-10.295, -0.605, 22.722], [-8.593, -3.108, 21.861], [-6.894, -3.111, 23.63], [-5.2, -0.604, 20.959], [-6.892, -1.613, 19.445], [-5.197, -2.098, 25.133], [-6.901, 0.42, 19.46], [-5.194, 0.878, 25.13], [-6.895, -0.607, 22.724], [-5.195, -3.108, 21.86], [-6.056, 2.111, 16.044], [-2.998, 1.115, 16.029], [0.055, 0.11, 16.016], [-5.379, -0.893, 16.062], [-2.315, -1.896, 16.052], [-7.782, -2.901, 16.044], [-4.718, -3.898, 16.054], [-1.65, -4.905, 16.06], [-7.098, -5.896, 16.018], [-4.043, -6.905, 16.026], [-6.641, 0.412, 14.588], [-3.579, -0.591, 14.578], [-0.52, -1.602, 14.567], [-5.967, -2.569, 14.585], [-2.906, -3.594, 14.59], [-8.35, -4.574, 14.549], [-5.292, -5.572, 14.561], [-2.232, -6.585, 14.576], [-4.26, 2.424, 14.553], [-4.609, -8.597, 14.547], [-4.842, 0.722, 13.111], [-1.781, -0.28, 13.1], [-5.523, 3.734, 13.094], [-4.16, -2.276, 13.119], [-7.904, 1.721, 13.116], [-6.539, -4.26, 13.099], [-3.48, -5.268, 13.108], [-7.222, -1.268, 13.116], [-5.862, -7.271, 13.091], [-9.604, -3.263, 13.09], [-6.122, 2.002, 9.939], [-3.061, 1.001, 9.939], [0.0, 0.0, 9.939], [-5.442, -1.001, 9.939], [-2.381, -2.002, 9.939], [-7.822, -3.004, 9.939], [-4.762, -4.005, 9.939], [-1.7, -5.006, 9.939], [-7.142, -6.007, 9.939], [-4.081, -7.008, 9.939], [-6.689, 0.334, 8.472], [-3.628, -0.668, 8.472], [-0.567, -1.669, 8.472], [-6.008, -2.67, 8.472], [-2.948, -3.671, 8.472], [-8.389, -4.672, 8.472], [-5.328, -5.673, 8.472], [-2.267, -6.675, 8.472], [-4.308, 2.336, 8.472], [-4.648, -8.677, 8.472], [-4.875, 0.668, 7.0], [-1.814, -0.334, 7.0], [-5.555, 3.671, 7.0], [-4.195, -2.336, 7.0], [-7.936, 1.669, 7.0], [-6.575, -4.338, 7.0], [-3.514, -5.34, 7.0], [-7.256, -1.335, 7.0], [-5.895, -7.342, 7.0], [-9.636, -3.337, 7.0]]}, "structure_after_dft": {"cell_A": [[-6.802, 5.006, 0.0], [-3.401, -10.012, 0.0], [0.0, 0.0, 32.133]], "symbols": ["Ti", "Ti", "S", "S", "S", "S", "S", "S", "Ti", "Ti", "S", "S", "S", "S", "S", "S", "Ti", "Ti", "S", "S", "S", "S", "S", "S", "Ti", "Ti", "S", "S", "S", "S", "S", "S", "Ti", "Ti", "S", "S", "S", "S", "S", "S", "S", "S", "S", "S", "S", "S", "S", "S", "S", "S", "V", "V", "V", "V", "V", "V", "V", "V", "V", "V", "S", "S", "S", "S", "S", "S", "S", "S", "S", "S", "S", "S", "S", "S", "S", "S", "S", "S", "S", "S", "V", "V", "V", "V", "V", "V", "V", "V", "V", "V", "S", "S", "S", "S", "S", "S", "S", "S", "S", "S"], "positions_A": [[-13.69, -8.117, 23.505], [-11.993, -5.618, 20.844], [-13.707, -6.642, 19.358], [-11.99, -7.098, 25.006], [-13.692, -4.608, 19.34], [-11.988, -4.127, 25.005], [-13.69, -5.612, 22.616], [-11.989, -8.116, 21.735], [-13.69, -3.109, 23.505], [-11.986, -0.605, 20.839], [-13.683, -1.633, 19.35], [-11.988, -2.092, 25.004], [-13.689, 0.402, 19.331], [-11.989, 0.877, 25.006], [-13.689, -0.607, 22.609], [-11.99, -3.111, 21.736], [-10.288, -8.115, 23.506], [-8.588, -5.616, 20.838], [-10.297, -6.622, 19.326], [-8.588, -7.097, 25.006], [-10.295, -4.587, 19.358], [-8.589, -4.129, 25.004], [-10.288, -5.615, 22.61], [-8.589, -8.115, 21.735], [-10.288, -3.111, 23.503], [-8.582, -0.601, 20.843], [-10.274, -1.632, 19.363], [-8.588, -2.094, 25.005], [-10.279, 0.402, 19.322], [-8.588, 0.878, 25.006], [-10.288, -0.605, 22.611], [-8.585, -3.111, 21.735], [-6.887, -3.112, 23.506], [-5.19, -0.606, 20.847], [-6.887, -1.619, 19.344], [-5.187, -2.094, 25.006], [-6.879, 0.415, 19.342], [-5.187, 0.879, 25.006], [-6.888, -0.607, 22.616], [-5.187, -3.112, 21.734], [-6.023, 2.155, 16.037], [-3.014, 1.132, 15.984], [0.091, 0.065, 15.973], [-5.361, -0.831, 16.087], [-2.338, -1.942, 16.083], [-7.768, -2.833, 16.064], [-4.708, -3.858, 16.055], [-1.64, -4.935, 16.05], [-7.071, -5.808, 16.035], [-4.094, -6.934, 16.015], [-6.457, 0.526, 14.523], [-3.571, -0.687, 14.576], [-0.642, -1.744, 14.59], [-5.972, -2.349, 14.527], [-2.881, -3.776, 14.64], [-8.207, -4.382, 14.518], [-5.284, -5.429, 14.555], [-2.405, -6.653, 14.624], [-4.204, 2.696, 14.479], [-4.651, -8.828, 14.616], [-4.778, 0.797, 13.114], [-1.796, -0.33, 13.073], [-5.54, 3.819, 13.127], [-4.157, -2.272, 13.11], [-7.902, 1.691, 13.084], [-6.499, -4.173, 13.056], [-3.486, -5.288, 13.077], [-7.215, -1.198, 13.12], [-5.833, -7.245, 13.126], [-9.624, -3.265, 13.091], [-6.122, 2.002, 10.104], [-3.061, 1.001, 10.104], [0.0, 0.0, 10.104], [-5.442, -1.001, 10.104], [-2.381, -2.002, 10.104], [-7.822, -3.004, 10.104], [-4.762, -4.005, 10.104], [-1.7, -5.006, 10.104], [-7.142, -6.007, 10.104], [-4.081, -7.008, 10.104], [-6.689, 0.334, 8.642], [-3.628, -0.668, 8.642], [-0.567, -1.669, 8.642], [-6.008, -2.67, 8.642], [-2.948, -3.671, 8.642], [-8.389, -4.672, 8.642], [-5.328, -5.673, 8.642], [-2.267, -6.675, 8.642], [-4.308, 2.336, 8.642], [-4.648, -8.677, 8.642], [-4.875, 0.668, 7.168], [-1.814, -0.334, 7.168], [-5.555, 3.671, 7.168], [-4.195, -2.336, 7.168], [-7.936, 1.669, 7.168], [-6.575, -4.338, 7.168], [-3.514, -5.34, 7.168], [-7.256, -1.335, 7.168], [-5.895, -7.342, 7.168], [-9.636, -3.337, 7.168]]}}, {"contact_thickness": "2 layers", "contact_strains": [0.0368, -0.0022], "area_A2": 136.2, "weight": 0.461, "values": {"electron_barrier_eV": 0.848, "hole_barrier_eV": 0.268, "work_function_of_slab_underside_eV": 5.725, "vacuum_level_change_on_adding_sheet_eV": -0.18, "rigid_work_of_separation_J_per_m2": 0.306, "spacing_between_outer_planes_A": 3.275}, "largest_force_eV_per_A": 0.032, "structure_from_learned_potential": {"cell_A": [[6.802, 5.006, 0.0], [-6.802, 15.018, 0.0], [0.0, 0.0, 31.844]], "symbols": ["Ti", "Ti", "S", "S", "S", "S", "S", "S", "Ti", "Ti", "S", "S", "S", "S", "S", "S", "Ti", "Ti", "S", "S", "S", "S", "S", "S", "Ti", "Ti", "S", "S", "S", "S", "S", "S", "Ti", "Ti", "S", "S", "S", "S", "S", "S", "Ti", "Ti", "S", "S", "S", "S", "S", "S", "Ti", "Ti", "S", "S", "S", "S", "S", "S", "Ti", "Ti", "S", "S", "S", "S", "S", "S", "S", "S", "S", "S", "S", "S", "S", "S", "S", "S", "S", "S", "S", "S", "S", "V", "V", "V", "V", "V", "V", "V", "V", "V", "V", "V", "V", "V", "V", "V", "S", "S", "S", "S", "S", "S", "S", "S", "S", "S", "S", "S", "S", "S", "S", "S", "S", "S", "S", "S", "S", "S", "S", "S", "S", "S", "S", "S", "S", "S", "V", "V", "V", "V", "V", "V", "V", "V", "V", "V", "V", "V", "V", "V", "V", "S", "S", "S", "S", "S", "S", "S", "S", "S", "S", "S", "S", "S", "S", "S"], "positions_A": [[-5.002, 12.585, 23.327], [-3.303, 15.088, 20.647], [-5.008, 14.063, 19.148], [-3.308, 13.601, 24.833], [-4.996, 16.096, 19.132], [-3.297, 16.572, 24.817], [-5.001, 15.087, 22.409], [-3.296, 12.584, 21.565], [-4.996, 17.59, 23.313], [-3.296, 20.102, 20.639], [-4.998, 19.09, 19.136], [-3.303, 18.603, 24.819], [-4.996, 21.124, 19.146], [-3.286, 21.574, 24.823], [-4.991, 20.096, 22.411], [-3.296, 17.592, 21.544], [-1.591, 2.572, 23.319], [0.108, 5.086, 20.648], [-1.599, 4.073, 19.151], [0.106, 3.582, 24.821], [-1.589, 6.107, 19.157], [0.115, 6.556, 24.832], [-1.587, 5.079, 22.422], [0.106, 2.577, 21.545], [-1.59, 7.578, 23.34], [0.107, 10.088, 20.673], [-1.612, 9.064, 19.182], [0.111, 8.587, 24.84], [-1.576, 11.096, 19.169], [0.104, 11.567, 24.842], [-1.594, 10.083, 22.437], [0.108, 7.585, 21.568], [-1.599, 12.585, 23.339], [0.099, 15.087, 20.661], [-1.613, 14.056, 19.166], [0.098, 13.599, 24.842], [-1.587, 16.088, 19.141], [0.099, 16.574, 24.824], [-1.602, 15.087, 22.419], [0.106, 12.586, 21.575], [-1.6, 17.59, 23.317], [0.101, 20.098, 20.639], [-1.6, 19.078, 19.138], [0.092, 18.606, 24.824], [-1.598, 21.111, 19.131], [0.11, 21.575, 24.815], [-1.596, 20.095, 22.406], [0.104, 17.59, 21.553], [1.812, 7.578, 23.33], [3.511, 10.091, 20.663], [1.795, 9.076, 19.17], [3.512, 8.587, 24.83], [1.82, 11.109, 19.175], [3.512, 11.564, 24.84], [1.812, 10.084, 22.433], [3.509, 7.585, 21.555], [1.806, 12.584, 23.344], [3.505, 15.09, 20.672], [1.786, 14.062, 19.178], [3.506, 13.596, 24.844], [1.822, 16.095, 19.164], [3.5, 16.575, 24.835], [1.802, 15.087, 22.431], [3.509, 12.589, 21.576], [3.523, 5.276, 15.807], [1.706, 2.608, 15.798], [-0.1, -0.063, 15.807], [2.164, 8.276, 15.789], [0.343, 5.609, 15.802], [-1.468, 2.937, 15.794], [0.796, 11.286, 15.79], [-1.005, 8.614, 15.786], [-2.834, 5.946, 15.794], [-0.546, 14.292, 15.796], [-2.375, 11.623, 15.79], [-4.175, 8.952, 15.787], [-1.919, 17.298, 15.797], [-3.724, 14.625, 15.803], [-5.546, 11.958, 15.792], [2.031, 6.382, 14.365], [0.197, 3.727, 14.364], [5.203, 6.052, 14.366], [0.672, 9.392, 14.348], [-1.153, 6.726, 14.363], [3.833, 9.062, 14.357], [-0.699, 12.416, 14.36], [-2.5, 9.733, 14.347], [2.468, 12.079, 14.36], [-2.066, 15.424, 14.369], [-3.862, 12.744, 14.356], [1.117, 15.085, 14.356], [3.379, 3.394, 14.364], [-5.237, 15.747, 14.372], [-0.235, 18.078, 14.359], [1.884, 4.516, 12.935], [0.072, 1.845, 12.936], [5.059, 4.185, 12.935], [0.526, 7.516, 12.932], [-1.289, 4.85, 12.931], [3.7, 7.181, 12.934], [-0.83, 10.53, 12.927], [-2.648, 7.855, 12.929], [2.342, 10.192, 12.928], [-2.194, 13.538, 12.933], [-4.006, 10.865, 12.928], [0.979, 13.201, 12.93], [-3.557, 16.534, 12.935], [-5.368, 13.869, 12.935], [-0.382, 16.203, 12.932], [3.628, 5.34, 9.866], [1.814, 2.67, 9.866], [0.0, 0.0, 9.866], [2.267, 8.343, 9.866], [0.454, 5.673, 9.866], [-1.36, 3.004, 9.866], [0.907, 11.347, 9.866], [-0.907, 8.677, 9.866], [-2.721, 6.007, 9.866], [-0.454, 14.35, 9.866], [-2.267, 11.681, 9.866], [-4.081, 9.011, 9.866], [-1.814, 17.354, 9.866], [-3.628, 14.684, 9.866], [-5.442, 12.014, 9.866], [2.116, 6.452, 8.436], [0.302, 3.782, 8.436], [5.29, 6.118, 8.436], [0.756, 9.456, 8.436], [-1.058, 6.786, 8.436], [3.93, 9.122, 8.436], [-0.605, 12.459, 8.436], [-2.418, 9.79, 8.436], [2.57, 12.126, 8.436], [-1.965, 15.463, 8.436], [-3.779, 12.793, 8.436], [1.209, 15.129, 8.436], [3.477, 3.449, 8.436], [-5.139, 15.797, 8.436], [-0.151, 18.133, 8.436], [1.965, 4.561, 7.0], [0.151, 1.891, 7.0], [5.139, 4.227, 7.0], [0.605, 7.565, 7.0], [-1.209, 4.895, 7.0], [3.779, 7.231, 7.0], [-0.756, 10.568, 7.0], [-2.57, 7.898, 7.0], [2.418, 10.234, 7.0], [-2.116, 13.572, 7.0], [-3.93, 10.902, 7.0], [1.058, 13.238, 7.0], [-3.477, 16.575, 7.0], [-5.29, 13.906, 7.0], [-0.302, 16.242, 7.0]]}, "structure_after_dft": {"cell_A": [[6.802, 5.006, 0.0], [-6.802, 15.018, 0.0], [0.0, 0.0, 31.844]], "symbols": ["Ti", "Ti", "S", "S", "S", "S", "S", "S", "Ti", "Ti", "S", "S", "S", "S", "S", "S", "Ti", "Ti", "S", "S", "S", "S", "S", "S", "Ti", "Ti", "S", "S", "S", "S", "S", "S", "Ti", "Ti", "S", "S", "S", "S", "S", "S", "Ti", "Ti", "S", "S", "S", "S", "S", "S", "Ti", "Ti", "S", "S", "S", "S", "S", "S", "Ti", "Ti", "S", "S", "S", "S", "S", "S", "S", "S", "S", "S", "S", "S", "S", "S", "S", "S", "S", "S", "S", "S", "S", "V", "V", "V", "V", "V", "V", "V", "V", "V", "V", "V", "V", "V", "V", "V", "S", "S", "S", "S", "S", "S", "S", "S", "S", "S", "S", "S", "S", "S", "S", "S", "S", "S", "S", "S", "S", "S", "S", "S", "S", "S", "S", "S", "S", "S", "V", "V", "V", "V", "V", "V", "V", "V", "V", "V", "V", "V", "V", "V", "V", "S", "S", "S", "S", "S", "S", "S", "S", "S", "S", "S", "S", "S", "S", "S"], "positions_A": [[-5.01, 12.598, 23.231], [-3.307, 15.095, 20.56], [-5.028, 14.07, 19.057], [-3.316, 13.618, 24.737], [-4.976, 16.104, 19.041], [-3.304, 16.587, 24.714], [-5.009, 15.099, 22.324], [-3.304, 12.593, 21.471], [-5.003, 17.603, 23.209], [-3.3, 20.11, 20.546], [-5.023, 19.103, 19.04], [-3.312, 18.622, 24.713], [-4.98, 21.138, 19.055], [-3.287, 21.586, 24.72], [-4.997, 20.107, 22.321], [-3.302, 17.602, 21.44], [-1.597, 2.584, 23.214], [0.102, 5.094, 20.556], [-1.63, 4.091, 19.048], [0.099, 3.601, 24.713], [-1.575, 6.126, 19.076], [0.113, 6.567, 24.734], [-1.594, 5.088, 22.333], [0.1, 2.586, 21.438], [-1.597, 7.588, 23.243], [0.1, 10.095, 20.591], [-1.646, 9.08, 19.091], [0.108, 8.602, 24.737], [-1.561, 11.113, 19.107], [0.097, 11.58, 24.748], [-1.602, 10.092, 22.36], [0.1, 7.594, 21.467], [-1.606, 12.597, 23.245], [0.094, 15.093, 20.577], [-1.637, 14.063, 19.081], [0.093, 13.615, 24.748], [-1.567, 16.097, 19.053], [0.09, 16.589, 24.726], [-1.611, 15.099, 22.338], [0.098, 12.595, 21.481], [-1.607, 17.604, 23.216], [0.097, 20.104, 20.546], [-1.622, 19.088, 19.044], [0.084, 18.624, 24.723], [-1.579, 21.123, 19.04], [0.107, 21.59, 24.712], [-1.601, 20.106, 22.317], [0.097, 17.599, 21.453], [1.807, 7.588, 23.228], [3.503, 10.1, 20.572], [1.76, 9.09, 19.079], [3.508, 8.603, 24.723], [1.83, 11.123, 19.089], [3.507, 11.575, 24.746], [1.807, 10.095, 22.35], [3.502, 7.594, 21.449], [1.8, 12.596, 23.25], [3.498, 15.095, 20.593], [1.759, 14.073, 19.083], [3.503, 13.611, 24.747], [1.841, 16.106, 19.088], [3.491, 16.589, 24.74], [1.792, 15.097, 22.353], [3.5, 12.597, 21.479], [3.632, 5.237, 15.817], [1.686, 2.634, 15.81], [0.003, -0.128, 15.83], [2.27, 8.198, 15.812], [0.386, 5.66, 15.775], [-1.422, 2.924, 15.738], [0.841, 11.283, 15.749], [-0.886, 8.575, 15.803], [-2.852, 5.965, 15.819], [-0.559, 14.337, 15.817], [-2.266, 11.556, 15.814], [-4.126, 9.012, 15.766], [-1.873, 17.354, 15.762], [-3.68, 14.624, 15.758], [-5.434, 11.934, 15.8], [2.342, 6.348, 14.327], [0.075, 3.957, 14.433], [5.408, 5.785, 14.302], [0.874, 9.111, 14.288], [-1.318, 6.739, 14.387], [3.868, 9.11, 14.36], [-0.652, 12.497, 14.382], [-2.18, 9.693, 14.321], [2.347, 12.301, 14.447], [-2.184, 15.635, 14.435], [-3.659, 12.465, 14.3], [0.977, 15.11, 14.368], [3.223, 3.395, 14.385], [-5.197, 15.79, 14.366], [0.069, 18.053, 14.32], [1.893, 4.521, 12.931], [0.113, 1.833, 12.96], [5.138, 4.097, 12.942], [0.604, 7.421, 12.941], [-1.29, 4.903, 12.903], [3.837, 7.141, 12.925], [-0.69, 10.494, 12.93], [-2.64, 7.864, 12.934], [2.38, 10.18, 12.958], [-2.148, 13.526, 12.96], [-3.919, 10.773, 12.939], [0.988, 13.252, 12.909], [-3.553, 16.581, 12.904], [-5.23, 13.832, 12.925], [-0.367, 16.215, 12.925], [3.628, 5.34, 9.997], [1.814, 2.67, 9.997], [0.0, 0.0, 9.997], [2.267, 8.343, 9.997], [0.454, 5.673, 9.997], [-1.36, 3.004, 9.997], [0.907, 11.347, 9.997], [-0.907, 8.677, 9.997], [-2.721, 6.007, 9.997], [-0.454, 14.35, 9.997], [-2.267, 11.681, 9.997], [-4.081, 9.011, 9.997], [-1.814, 17.354, 9.997], [-3.628, 14.684, 9.997], [-5.442, 12.014, 9.997], [2.116, 6.452, 8.573], [0.302, 3.782, 8.573], [5.29, 6.118, 8.573], [0.756, 9.456, 8.573], [-1.058, 6.786, 8.573], [3.93, 9.122, 8.573], [-0.605, 12.459, 8.573], [-2.418, 9.79, 8.573], [2.57, 12.126, 8.573], [-1.965, 15.463, 8.573], [-3.779, 12.793, 8.573], [1.209, 15.129, 8.573], [3.477, 3.449, 8.573], [-5.139, 15.797, 8.573], [-0.151, 18.133, 8.573], [1.965, 4.561, 7.137], [0.151, 1.891, 7.137], [5.139, 4.227, 7.137], [0.605, 7.565, 7.137], [-1.209, 4.895, 7.137], [3.779, 7.231, 7.137], [-0.756, 10.568, 7.137], [-2.57, 7.898, 7.137], [2.418, 10.234, 7.137], [-2.116, 13.572, 7.137], [-3.93, 10.902, 7.137], [1.058, 13.238, 7.137], [-3.477, 16.575, 7.137], [-5.29, 13.906, 7.137], [-0.302, 16.242, 7.137]]}}], "notes_on_the_results": {"notes": ["in the first cell, the contact's top layer has distorted, by up to 0.27 Å, as in a charge density wave that fits this cell or by the sheet's pull, while the slab's bottom was held flat, so the barriers and the step in the vacuum level include any change that this makes in the contact", "in the second cell, the contact's top layer has distorted, by up to 0.33 Å, as in a charge density wave that fits this cell or by the sheet's pull, while the slab's bottom was held flat, so the barriers and the step in the vacuum level include any change that this makes in the contact", "in the slab's own method the sheet's valence edge lies at −0.06 eV from the Fermi level, so with 0.1 eV of smearing holes enter that band and hold the Fermi level there; the hole barrier uses HSE06's edge with its spin–orbit shift, which lies at −0.23 eV from that one"]}, "run_times": ["starting structure from the learned potential PET-MAD, 2 runs (100 to 154 atoms): 58 to 147 s each on 16 vCPUs (AMD EPYC, Intel Xeon).", "r²SCAN+rVV10 relaxation in our DFT code, 2 runs (100 to 154 atoms): 980 to 4,958 s each on 60 vCPUs (Intel Xeon).", "r²SCAN+rVV10 single point in our DFT code, 2 runs (100 to 154 atoms): 101 to 231 s each on 60 vCPUs (AMD EPYC).", "r²SCAN+rVV10 single points on the whole and its two parts in our DFT code, 2 runs (100 to 154 atoms): 63 to 168 s each on 60 vCPUs (AMD EPYC)."]}